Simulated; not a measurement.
{"formula": "PtHg", "space_group": "P4/mmm", "property": "sound speeds, the Debye temperature, and rough estimates of the thermal conductivity", "method": {"name": "Christoffel's equation for sound, starting from the crystal as relaxed in BLYP", "program": "dft", "run_in": "BLYP", "by_quantity": ["Debye temperature, longitudinal speed of sound, transverse speed of sound: BLYP, from the elastic constants"], "in_general": "The elastic constants, from strained cells in the ground state's own method, give the speeds and the Debye temperature. Cahill's model gives the conductivity of a glass, and Slack's formula a rough one for the crystal, with no scattering calculated and the anharmonicity guessed from Poisson's ratio. In our test on 51 measured crystals, with r²SCAN's elastic constants, Slack's was typically off by a factor of 2.6, either way. The ground state's own program gives the stresses. Our own scripts fit the elastic constants to them, and apply the published formulas."}, "values": {"longitudinal_sound_speed_of_a_polycrystal_in_km/s": 2.81, "shear_sound_speed_of_a_polycrystal_in_km/s": 1.03, "Debye_mean_of_the_sound_speeds_in_km/s": 1.16, "highest_sound_speed_in_any_direction_in_km/s": 3.0, "lowest_sound_speed_in_any_direction_in_km/s": 0.85, "acoustic_impedance_of_a_polycrystal_in_MRayl": 47.4, "Debye_temperature_from_the_elastic_constants_in_K": 128, "least_lattice_thermal_conductivity_at_300_K_by_Cahill's_model_in_W/(m_K)": 0.36, "lattice_thermal_conductivity_at_300_K_by_Slack's_formula_in_W/(m_K)": null}, "structure": {"cell": {"a": 3.105, "c": 4.042}, "sites": [["Pt", "1a", 0, 0, 0], ["Hg", "1d", 0.5, 0.5, 0.5]], "relaxed_in": "BLYP", "starting_structure": "a measured one from the Crystallography Open Database"}, "notes_on_the_results": {"notes": ["Sound, from the elastic constants by the DFT code's BLYP: in a polycrystal 2.81 km/s lengthwise and 1.03 in shear, from a bulk modulus of 109 GPa, a shear modulus of 18.0 GPa and a density of 16.86 g/cm³. Its acoustic impedance is 47.4 MRayl.", "The three waves' speeds in km/s are 3.00, 0.88 and 0.85 along a; 2.91, 0.88 and 0.88 along c. Over all directions they range from 0.85 to 3.00.", "Debye temperature: 128 K, from a mean speed of 1.16 km/s, which is over the single crystal's directions and weights the slowest waves most.", "Cahill's model gives 0.36 W/(m K) at 300 K for the conductivity that its lattice would have as a glass, which is roughly the least that it could have.", "In BLYP it is a metal, whose electrons carry and scatter heat, so Slack's estimate is left out."]}, "run_times": {"this_calculation": ["BLYP relaxation in a fixed cell for the elastic constants, 4 runs (2 atoms, 13,520 k-points, 1 step): 4 to 27 s each on 16 vCPUs, summing to 45 s."]}}